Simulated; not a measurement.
{"formula": "Pt3Ge", "space_group": "I4/mcm", "property": "thermal expansion", "method": {"name": "harmonic phonons by finite displacements in r²SCAN", "program": "Our DFT code for the forces and phonopy 4.13 for the interpolation, with our own scripts for the force constants and sums", "known_error": "In our tests of r²SCAN, 11 of 136 crystals with a measured structure had an imaginary mode, and in 7 crystals whose lowest mode was at 20i to 73i cm⁻¹, VASP's lay within 9 cm⁻¹ of it."}, "notes": ["The electrons are smeared by 0.15 eV, which weakens any anomaly that comes from the Fermi surface.", "In a metal an imaginary mode can depend on the functional: in our test on a compound without moments, one of about 70i cm⁻¹ in r²SCAN was a real 75 in PBEsol.", "The k-points can move a metal's low modes far: in our tests a denser mesh raised one by half in one metal, and made a large imaginary one real in another.", "The values leave out spin–orbit coupling.", "The remaining notes are on the crystal's structure and ground state.", "A real form can lie above another if it is made at high pressure or temperature. DFT can also misrank two forms, as r²SCAN puts rutile above anatase, and hcp Co above bcc."], "caution": "Some of these results are doubtful; see the notes after them.", "values": {"mean_linear_expansion_at_300_K_1e-6_per_K": null}, "structure": {"cell": {"a": 5.531, "c": 7.988}, "sites": [["Pt", "4a", 0, 0, 0.25], ["Pt", "8h", 0.1914, 0.6914, 0], ["Ge", "4b", 0, 0.5, 0.25]], "relaxed_in": "r²SCAN", "starting_structure": "a calculated one from the Materials Project"}, "ground_state": {"method": "r²SCAN", "program": "our DFT code", "energy_above_hull_meV_per_atom": 13, "magnetic_order": "none"}, "notes_on_the_results": {"notes": ["No expansion was calculated, since the quasi-harmonic approximation needs every phonon to be real.", "The imaginary modes weren't calculated again with more k-points, although too few can make one where the bands are steep.", "There are imaginary modes at 3 of the 4 wavevectors that were calculated. The lowest calculated mode is 44i cm⁻¹ at Γ. It has 79% of its kinetic energy on Pt and 21% on Ge. Ge moves furthest. So the crystal, as calculated, would distort at 0 K, unless zero-point motion prevents it. Heat can make such a structure stable, which harmonic phonons can't show.", "The remaining notes are on the crystal's structure and ground state.", "Another structure of this formula, one built by analogy with a form of Pt₃Si, in space group C2/m, lies 11 meV per atom below the crystal.", "Spin–orbit coupling takes the ground state's density of states at the Fermi level from 0.17 to 0.20 per eV per atom."]}, "run_times": {"this_property": ["Our DFT code, r²SCAN single point (8 atoms, 10×10×10 k-mesh): 22 s on 4 vCPUs (AMD EPYC).", "Our DFT code, r²SCAN single point, 19 runs: from 19 s (8 atoms, 10×10×10 k-mesh) to 81 s (16 atoms, 500 k-points) on 16 vCPUs, summing to 17 min.", "phonopy, phonon spectrum and thermal properties from given force constants (8 atoms): 2 s on 4 vCPUs (AMD EPYC).", "phonopy, phonon density of states from given force constants (8 atoms): 2 s on 4 vCPUs (AMD EPYC).", "Together these used 4.5 vCPU-hours."]}}